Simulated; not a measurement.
{"formula": "V5RhPd4", "space_group": "P4/mmm", "property": "altermagnetism and spin splitting", "method": {"name": "r²SCAN", "program": "dft", "known_error": "Its classing of a given order agreed with a second analysis for all 137 antiferromagnets in our tests, so it is as sure as the calculated order and structure."}, "notes": ["In the calculated order, spins are opposed in all of the V1–V1 pairs at 2.71 Å and in all of the V2–V2 pairs at 2.71 Å. An element's sites are numbered as they come in the structure. The real crystal's pattern can be another.", "The remaining notes are on the crystal's structure and ground state.", "r²SCAN can give a metal moments that are too large, or that the real one lacks, and can choose the wrong order."], "values": {"is_altermagnet": false, "largest_spin_moment_within_a_sphere_μB": 1.37}, "structure": {"cell": {"a": 2.711, "c": 19.167}, "sites": [["V", "1a", 0, 0, 0], ["V", "2g", 0, 0, 0.2022], ["V", "2g", 0, 0, 0.4055], ["Rh", "1d", 0.5, 0.5, 0.5], ["Pd", "2h", 0.5, 0.5, 0.1012], ["Pd", "2h", 0.5, 0.5, 0.3032]], "relaxed_in": "r²SCAN", "starting_structure": "a calculated one from the Alexandria database"}, "ground_state": {"method": "r²SCAN", "program": "dft", "energy_above_hull_meV_per_atom": 73, "magnetic_order": "antiferromagnetic"}, "notes_on_the_results": {"notes": ["It isn't an altermagnet, since a translation takes one spin's atoms to the other's, which makes the two spins' bands the same at every k-point. None of the orders that were searched is one."]}}